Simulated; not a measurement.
{"formula": "ZnIn2Se4", "space_group": "I-42m", "property": "band gap under pressure", "method": {"name": "r²SCAN+rVV10, from cells of slightly less and more volume with the shape and atoms relaxed, at 0 K", "program": "dft", "known_error": "In our tests of r²SCAN on nine mostly stiff crystals without moments, the gap's dE/d ln V was on average 1.0 eV from the measured one and its dE/dP 7 meV per GPa, though a soft crystal's error per GPa can be many times that."}, "notes": ["The remaining notes are on the crystal's structure and ground state.", "The gap in r²SCAN+rVV10 is typically 20 to 30% too narrow, by our tests."], "values": {"gap_slope_with_pressure_meV_per_GPa": 34.3, "gap_slope_with_log_volume_eV": -1.34, "least_direct_gap_slope_with_log_volume_eV": -1.34, "hydrostatic_bulk_modulus_GPa": 39.2}, "structure": {"cell": {"a": 5.763, "c": 11.343}, "sites": [["Zn", "2a", 0, 0, 0], ["In", "4d", 0, 0.5, 0.25], ["Se", "8i", 0.238, 0.238, 0.3918]], "relaxed_in": "r²SCAN+rVV10", "starting_structure": "a calculated one from the Alexandria database"}, "ground_state": {"method": "r²SCAN+rVV10", "program": "dft", "energy_above_hull_meV_per_atom": 0, "band_gap_eV": 1.34, "magnetic_order": "none"}, "notes_on_the_results": {"notes": ["With 2% less and more volume (steps of 0.02 in ln V), and the shape and atoms relaxed, the pressure changes by +0.83 and −0.74 GPa, which is a bulk modulus of 39.2 GPa. Each 1% of volume changes a by 0.33% and c by 0.34%.", "The r²SCAN+rVV10 gap changes by +26 meV when squeezed and by −27 meV when stretched, so dE/d ln V is −1.34 eV and dE/dP is 34.3 meV per GPa.", "The gap stays direct, so the least direct gap has nearly the same slope."]}, "run_times": {"this_property": ["r²SCAN+rVV10 relaxation in a fixed cell, 5 runs (7 atoms, 200 k-points): from 7 s (1 step) to 11 s (4 steps) on 16 vCPUs (AMD EPYC), summing to 42 s.", "r²SCAN+rVV10 single point with band energies, 3 runs (7 atoms, 75 k-points, bands at 37 k-points): 11 to 12 s each on 4 vCPUs (AMD EPYC), summing to 35 s.", "Together these used 14 vCPU-minutes."]}}